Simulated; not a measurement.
{"formula": "PbBi2Nb2O9", "space_group": "I4/mmm", "property": "phonon spectrum", "method": {"name": "harmonic phonons by finite displacements in r²SCAN", "program": "Our DFT code for the forces and phonopy 4.13 for the interpolation, with our own scripts for the force constants and sums", "known_error": "In our tests of r²SCAN, 11 of 136 crystals with a measured structure had an imaginary mode, and in 7 crystals whose lowest mode was at 20i to 73i cm⁻¹, VASP's lay within 9 cm⁻¹ of it."}, "notes": ["The force constants are from frozen waves at 4 distinct wavevectors, on a superlattice that is at least 7 Å across.", "The LO–TO splitting is from Born charges and ε∞ found by perturbation theory in our DFT code with r²SCAN.", "The zone's boundary is listed only where a wave doubles the cell.", "The dispersion's lines are in the reciprocal axes of the conventional cell, and run from Γ up to the wave that doubles the primitive cell. A point with * is interpolated, which is least sure for the lowest branches, and can make a real mode imaginary. At ζ = 0 the longitudinal modes have their shift for that direction. On a superlattice under 10 Å across, a low mode with * can be off by half or more, as one was in our test of HfVGe.", "A negative frequency is an imaginary one.", "Wavevectors q are in the reciprocal axes of the conventional cell.", "The vibrations are calculated without spin–orbit coupling, which can shift them with such heavy atoms.", "The remaining notes are on the crystal's structure and ground state.", "A real form can lie above another if it is made at high pressure or temperature. DFT can also misrank two forms, as r²SCAN puts rutile above anatase, and hcp Co above bcc.", "The gap in r²SCAN is typically 20 to 30% too narrow, by our tests."], "caution": "Some of these results are doubtful; see the notes after them.", "structure": {"cell": {"a": 3.917, "c": 24.678}, "sites": [["Pb", "2a", 0, 0, 0], ["Bi", "4e", 0, 0, 0.2007], ["Nb", "4e", 0, 0, 0.4119], ["O", "2b", 0, 0, 0.5], ["O", "4d", 0, 0.5, 0.25], ["O", "4e", 0, 0, 0.3363], ["O", "8g", 0, 0.5, 0.0803]], "relaxed_in": "r²SCAN", "starting_structure": "a calculated one from the Materials Project"}, "values": {"has_imaginary_modes": true, "most_imaginary_frequency_cm-1": -122, "most_imaginary_at": "Γ", "highest_frequency_cm-1": 925, "optical_frequencies_at_gamma_cm-1": [-122, -122, -43, -43, -11, -11, 49, 74, 74, 88, 88, 112, 112, 115, 139, 139, 139, 168, 195, 195, 231, 248, 248, 250, 269, 323, 323, 417, 421, 443, 456, 456, 556, 557, 557, 566, 566, 725, 787], "frequencies_at_zone_boundary_cm-1": {"q = (1/2, 1/2, 0)": [-120, -116, -116, -108, -83, -36, -12, 19, 61, 83, 102, 103, 129, 131, 141, 175, 195, 205, 216, 275, 275, 328, 333, 341, 348, 357, 360, 368, 368, 382, 385, 385, 392, 420, 498, 500, 586, 594, 653, 655, 921, 925], "q = (0, 0, 1)": [-112, -112, -51, -51, -29, -29, 50, 55, 58, 58, 73, 73, 87, 87, 89, 89, 121, 147, 147, 154, 162, 179, 179, 231, 250, 259, 259, 321, 321, 404, 417, 421, 456, 456, 535, 557, 557, 566, 566, 585, 784, 789], "q = (1/2, 0, 1/2)": [-77, 27, 35, 45, 45, 48, 61, 68, 71, 74, 91, 123, 130, 142, 144, 166, 177, 199, 214, 230, 245, 280, 283, 291, 317, 320, 366, 382, 403, 406, 406, 408, 440, 461, 468, 473, 532, 545, 645, 648, 864, 867]}, "dispersion_cm-1": {"(ζ, 0, 0)": {"ζ = 0": [-122, -43, -43, -11, -11, 0, 0, 0, 49, 60, 74, 74, 88, 112, 112, 115, 136, 139, 139, 168, 195, 195, 231, 248, 248, 250, 269, 298, 323, 408, 417, 421, 443, 456, 456, 556, 557, 557, 566, 725, 751, 787], "ζ = 1/2*": [-77, 27, 37, 45, 45, 49, 51, 71, 74, 78, 87, 123, 131, 142, 143, 166, 177, 199, 214, 230, 245, 280, 283, 291, 317, 319, 366, 382, 403, 406, 406, 408, 440, 460, 470, 471, 532, 545, 645, 648, 864, 867], "ζ = 1": [-112, -112, -51, -51, -29, -29, 50, 55, 58, 58, 73, 73, 87, 87, 89, 89, 121, 147, 147, 154, 162, 179, 179, 231, 250, 259, 259, 321, 321, 404, 417, 421, 456, 456, 535, 557, 557, 566, 566, 585, 784, 789]}, "(ζ, ζ, 0)": {"ζ = 0": [-122, -43, -43, -11, -11, 0, 0, 0, 49, 60, 74, 74, 88, 112, 112, 115, 136, 139, 139, 168, 195, 195, 231, 248, 248, 250, 269, 298, 323, 408, 417, 421, 443, 456, 456, 556, 557, 557, 566, 725, 751, 787], "ζ = 1/4*": [-63, -40, -18, 26, 48, 62, 71, 80, 105, 109, 122, 123, 124, 125, 146, 158, 170, 192, 224, 248, 251, 262, 267, 280, 289, 298, 348, 348, 371, 389, 395, 417, 425, 444, 463, 491, 572, 577, 637, 676, 837, 858], "ζ = 1/2": [-120, -116, -116, -108, -83, -36, -12, 19, 61, 83, 102, 103, 129, 131, 141, 175, 195, 205, 216, 275, 275, 328, 333, 341, 348, 357, 360, 368, 368, 382, 385, 385, 392, 420, 498, 500, 586, 594, 653, 655, 921, 925]}, "(0, 0, ζ)": {"ζ = 0": [-122, -122, -43, -43, -11, -11, 0, 0, 0, 74, 74, 77, 88, 88, 112, 112, 128, 139, 139, 139, 168, 195, 195, 231, 248, 248, 250, 323, 323, 404, 417, 421, 456, 456, 535, 557, 557, 566, 566, 585, 786, 787], "ζ = 1/2*": [-117, -117, -46, -46, -27, -27, 27, 40, 40, 70, 73, 73, 88, 88, 102, 102, 123, 143, 143, 147, 166, 187, 187, 231, 250, 254, 254, 322, 322, 404, 417, 421, 456, 456, 535, 557, 557, 566, 566, 585, 785, 788], "ζ = 1": [-112, -112, -51, -51, -29, -29, 50, 55, 58, 58, 73, 73, 87, 87, 89, 89, 121, 147, 147, 154, 162, 179, 179, 231, 250, 259, 259, 321, 321, 404, 417, 421, 456, 456, 535, 557, 557, 566, 566, 585, 784, 789]}}, "density_of_states": {"bin_width_cm-1": 50, "percent_of_modes": [7, 8, 13, 9, 6, 6, 8, 7, 8, 5, 1, 4, 2, 2, 0, 1, 1, 2, 1], "percent_imaginary": 7.8}, "mean_frequency_cm-1": null, "zero_point_energy_meV_per_atom": null, "vibrational_entropy_J_per_K_mol_atoms": null, "isochoric_heat_capacity_J_per_K_mol_atoms": null}, "ground_state": {"method": "r²SCAN", "program": "our DFT code", "energy_above_hull_meV_per_atom": 29, "magnetic_order": "none"}, "notes_on_the_results": {"notes": ["There are imaginary modes at 4 of the 4 wavevectors that were calculated. The lowest calculated mode is 122i cm⁻¹ at Γ. It has 84% of its kinetic energy on O and 11% on Pb, and moves the atoms mostly perpendicular to c. O moves furthest. So the crystal would distort at 0 K, unless zero-point motion prevents it. Heat can make such a structure stable, which harmonic phonons can't show.", "The optical frequencies at Γ are without the shift of the longitudinal modes, which takes none above the highest.", "The sums over the modes don't count as values, since they need every mode to be real. With every imaginary mode, which is 7.8% of all, taken as a real one of the same size, the sums over the zone give a mean frequency of 287 cm⁻¹, a zero-point energy of 53.4 meV per atom, and at 298 K an entropy of 28.7 and a heat capacity of 20.5 J/(K·mol of atoms).", "The remaining notes are on the crystal's structure and ground state.", "Another structure of this formula, one from the Materials Project in space group Cmc2_1, lies 29 meV per atom below the crystal."]}, "run_times": {"this_property": ["Our DFT code, r²SCAN single point (14 atoms, 200 k-points): 21 s on 4 vCPUs (Intel Xeon).", "Our DFT code, r²SCAN single point, 43 runs: from 7 s (14 atoms, 200 k-points) to 68 s (28 atoms, 100 k-points) on 16 vCPUs, summing to 21 min.", "Our DFT code, r²SCAN DFPT permittivity and Born charges with their ground state (14 atoms, 100 k-points, further k-points of its own for the field's response): 34 s on 4 vCPUs (Intel Xeon Platinum 8259CL).", "phonopy, phonon spectrum and thermal properties from given force constants (14 atoms): 8 s on 4 vCPUs (Intel Xeon).", "phonopy, phonon density of states from given force constants (14 atoms): 3 s on 4 vCPUs (Intel Xeon).", "phonopy, phonon dispersion from given force constants (14 atoms): 1 s on 4 vCPUs (Intel Xeon).", "Together these used 5.6 vCPU-hours."]}}